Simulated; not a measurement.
{"formula": "CsRbTiF6", "space_group": "P312", "property": "orbital make-up of the electronic states", "method": {"name": "r²SCAN, with Löwdin's projections of the states", "program": "our DFT code", "known_error": "In our tests on 61 crystals, our DFT code and VASP agreed within 0.05 eV on a centre and 1 point on a share nine times in ten, but another choice of orbitals often changes a share by 10 to 60% of itself, and typically moves a centre by 0.1 eV, or by 0.3 for an early metal's d and 0.7 for a metal's p."}, "notes": ["Our DFT code projects the states on free atoms' orbitals, made orthogonal by Löwdin's method, and our own script averages over energy, so counts and shares are approximate.", "A shell's centre is the mean energy of the middle 80% of its filled states, over all its element's atoms, and its marks are the means around their 10% and 90% points. Its count includes its share of the bonds, so a formally empty shell has one too.", "What a shell has below the lowest energy that is counted, as in the 2s bands of N, O and F, is left out, so its count can be short.", "Energies are from the valence-band top, and states are counted down to −12 eV, or −17 for Cs 5p and Rb 4p. A shell may have gaps between its marks, so its centre is a mean and needn't be a level. Weight in a distant band can pull a mark far out, and the centre too.", "The shares of the highest filled and the lowest empty state are means over any states that are degenerate with them. Those within 0.3 eV can differ, since a flatter band nearby can outweigh that state.", "The rest of the states lies in shells that aren't named, such as most elements' outer s, or in no orbital, as between the atoms. Most metals' empty p shells aren't projected on, so their neighbours' counts and shares take in part of that weight.", "The empty d shell of Cs isn't projected on, so the other atoms' shares take in part of that weight.", "These states are calculated without spin–orbit coupling, which would split Cs 5p and Rb 4p.", "The remaining notes are on the crystal's structure and ground state.", "The gap of a halide in r²SCAN is typically 25 to 35% too narrow, by our tests."], "structure": {"cell": {"a": 6.476, "c": 5.577}, "sites": [["Cs", "1a", 0, 0, 0], ["Rb", "1d", "1/3", "2/3", 0.5], ["Ti", "1f", "2/3", "1/3", 0.5], ["F", "6l", 0.4275, 0.0956, 0.6917]], "relaxed_in": "r²SCAN", "starting_structure": "a calculated one from the Alexandria database"}, "values": {"filled_shells": {"Cs 5p": {"electrons_per_atom": 6.0, "centre_eV": -4.2, "lower_mark_eV": -4.3, "upper_mark_eV": -3.3}, "Rb 4p": {"electrons_per_atom": 6.0, "centre_eV": -6.57, "lower_mark_eV": -6.6, "upper_mark_eV": -6.2}, "Ti 3d": {"electrons_per_atom": 1.7, "centre_eV": -2.19, "lower_mark_eV": -2.6, "upper_mark_eV": -1.9}, "F 2p": {"electrons_per_atom": 5.6, "centre_eV": -1.07, "lower_mark_eV": -2.3, "upper_mark_eV": -0.1}}, "shares_within_0.3_eV_of_the_valence_band_top_percent": {"F 2p": 99, "the rest": 1}, "shares_within_0.3_eV_of_the_conduction_band_bottom_percent": {"Ti 3d": 81, "F 2p": 15, "the rest": 3}, "shares_of_the_highest_filled_state_percent": {"F 2p": 98, "the rest": 2}, "shares_of_the_lowest_empty_state_percent": {"Ti 3d": 79, "F 2p": 15, "the rest": 6}}, "ground_state": {"method": "r²SCAN", "program": "our DFT code", "energy_above_hull_meV_per_atom": 62, "magnetic_order": "none"}, "notes_on_the_results": {"notes": ["The highest energy at which Cs 5p holds most of the states is −4.14 eV, and the next band begins 1.55 eV above that. The highest energy at which Rb 4p holds most of the states is −6.49 eV, and the next band begins 2.20 eV above that."]}, "run_times": {"this_property": ["Our DFT code, r²SCAN single point with density of states (9 atoms, 5×5×5 k-mesh, 10×10×10 k-mesh for the density of states): 9 s on 16 vCPUs (AMD EPYC)."]}}